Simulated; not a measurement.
{"formula": "Y4NiPd3", "space_group": "Pmm2", "property": "plasma frequency and Fermi velocity", "method": {"name": "r²SCAN", "program": "The DFT code and BoltzTraP2 26.3.1", "known_error": "In our tests on 28 metals, its plasma frequencies missed the measured ones by 13% in the median and were mostly too high, most of all in the magnets Fe and FeSn, at 1.7 and 2.6 times the measured."}, "notes": ["BoltzTraP2 interpolated the bands from 536 irreducible k-points. The sums over the Fermi surface are at 300 K, without spin–orbit coupling. The plasma frequency is Drude's, unscreened. All electrons are taken to have one mean free path λ, which isn't calculated. Correlations that make electrons heavier are left out."], "values": {"plasma_frequency_eV": 4.22, "rms_fermi_velocity_1e5_m_per_s": 4.83, "resistivity_times_mean_free_path_1e-16_ohm_m2": 14.3, "lowest_plasma_frequency_eV": 2.92, "highest_plasma_frequency_eV": 5.04, "resistivity_times_mean_free_path_along_best_axis_1e-16_ohm_m2": 10.2, "resistivity_times_mean_free_path_along_worst_axis_1e-16_ohm_m2": 29.8}, "structure": {"cell": {"a": 3.743, "b": 4.486, "c": 10.374}, "sites": [["Y", "1a", 0, 0, 0], ["Y", "1b", 0, 0.5, 0.2842], ["Y", "1c", 0.5, 0, 0.5143], ["Y", "1d", 0.5, 0.5, 0.782], ["Ni", "1a", 0, 0, 0.7248], ["Pd", "1b", 0, 0.5, 0.5669], ["Pd", "1c", 0.5, 0, 0.2309], ["Pd", "1d", 0.5, 0.5, 0.0605]], "relaxed_in": "r²SCAN", "starting_structure": "a calculated one from the Alexandria database"}, "ground_state": {"method": "r²SCAN", "program": "dft", "energy_above_hull_meV_per_atom": 11, "magnetic_order": "none"}, "notes_on_the_results": {"notes": ["The plasma frequency is 5.04 eV along b, 4.41 along a and 2.92 along c, with a root mean square of 4.22. On their own k-mesh, these sums have 0.63 states per eV and atom at the Fermi level.", "The resistivity times λ is 10.2 × 10⁻¹⁶ Ω m² along b, 12.7 along a and 29.8 along c, with a harmonic mean of 14.3."]}, "run_times": {"this_property": ["r²SCAN single point with band energies (8 atoms, 252 k-points, bands at 90 k-points): 52 s on 4 vCPUs (Intel Xeon).", "r²SCAN single point with band energies, 4 runs (8 atoms, 252 k-points): from 22 s to 36 s (both of those: bands at 320 k-points) on 16 vCPUs (Intel Xeon), summing to 1.9 min.", "BoltzTraP2, band interpolation and Boltzmann transport, 3 runs (8 atoms, 6 bands): from 5 s (90 irreducible k-points) to 9 s (536 irreducible k-points) on 4 vCPUs (AMD EPYC), summing to 21 s.", "Together these used 36 vCPU-minutes."]}}